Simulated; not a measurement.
{"formula": "CsErCdTe3", "space_group": "Cmcm", "property": "point defect", "of": {"defect": "Dy on Cd's site"}, "method": {"name": "r²SCAN+rVV10 supercell at one k-point, searched from several starting structures in PBEsol, corrected for its size, and set against HSE06's band edges, with the 4f electrons of Dy held in the core, as many as Dy³⁺ has", "program": "VASP 6.6.1, with our DFT code for the band edges and the permittivity, and pydefect 0.10.1 for the correction", "known_error": "This sort of defect wasn't checked systematically, but donors' levels deeper than 0.1 eV were 0.4 eV from measured ones on average, and anion vacancies' 0.6 eV; any level at which the 4f shell of Dy gains or loses an electron is missing, and so is any charge that needs one; formation energies were 0.5 eV off for Schottky and Frenkel pairs, nearly all in halides, and a like calculation of neutral oxygen vacancies was 0.8 eV off."}, "notes": ["Charges from +1 to −1 were calculated, in a supercell of 48 atoms whose images lie 10.7 Å apart. There, at one mean-value k-point, away from Γ, VASP relaxed eleven defect structures with PBEsol, and then, with r²SCAN+rVV10, the best at each charge that the defect held. A relaxation stops, often at its first step in the second functional, once it is predicted to gain under 4 meV more in the first or 8 meV in the second, and that gain is counted. One that runs out of steps may have up to 50 meV left. The size correction (after Kumagai and Oba) uses a static permittivity of 7.3 to 14.3 by axis.", "The 4f electrons of Dy are held in the core, so any band edge, level or trapping that they would bring is left out.", "Only the nearest neighbours are listed, so longer bonds may be left out.", "The remaining notes are on the crystal's structure and ground state.", "Er is calculated as trivalent, with its 4f electrons held in the core, so their moment and levels are left out. Its PAW file is pslibrary's, regenerated with an added f projector that was set by agreement with VASP.", "The gap in r²SCAN+rVV10 is typically 20 to 30% too narrow, by our tests.", "With spin–orbit coupling a gap in r²SCAN+rVV10 is usually too narrow, so it needn't be nearer the real one than the gap without.", "The ground state's values with spin–orbit coupling are our DFT code's without it, plus the changes that VASP finds in r²SCAN, since our DFT code can't add it with our PAW files that hold 4f electrons in the core."], "caution": "Some of these results are doubtful; see the notes after them.", "values": {"host_band_gap_eV": 2.2, "stable_charges": [1, 0], "further_charges_may_be_stable": true, "transition_levels": [{"charges": "+1/0", "above_valence_band_eV": null, "below_conduction_band_eV": null}], "formation_energy_with_fermi_level_at_valence_band_top_eV": {"+1": 0.15, "0": null, "-1": 4.12}, "formation_energy_with_fermi_level_in_mid_gap_eV": 1.25, "growth_for_these_energies": {"favours_the_defect": "most", "chemical_potentials_from_elements_at_0_K_eV": {"Dy": -2.55, "Cd": 0.0}, "in_equilibrium_with": ["elemental Cd", "solid CsEr₃Te₅ (structure by analogy)", "solid CsDyTe₂ (structure by analogy)"]}, "unpaired_electrons_outside_4f_shells": {"+1": 0, "0": 1}}, "structure": {"cell": {"a": 4.465, "b": 16.732, "c": 11.707}, "sites": [["Cs", "4c", 0, 0.2511, 0.25], ["Er", "4a", 0, 0, 0], ["Cd", "4c", 0, 0.5416, 0.25], ["Te", "4c", 0, 0.9362, 0.25], ["Te", "8f", 0, 0.3762, 0.5435]], "relaxed_in": "r²SCAN+rVV10", "starting_structure": "a measured one from the Crystallography Open Database"}, "ground_state": {"method": "r²SCAN+rVV10", "program": "our DFT code", "energy_above_hull_meV_per_atom": 0, "magnetic_order_without_4f_moments": "none"}, "notes_on_the_results": {"notes": ["Aligned by the mean electrostatic potential, HSE06's valence-band top lies 0.21 eV below r²SCAN+rVV10's, and its conduction-band bottom 0.15 eV above r²SCAN+rVV10's, whose gap is 1.84 eV with the supercell's settings. These values leave out spin–orbit coupling, which narrows the ground state's gap by 0.26 eV. The 4f electrons of Er are held in the core, so any band edge, level or trapping that they would bring is left out. Unless it is said below, a deep level stays put while those edges move, so its depth changes by that edge's shift.", "It isn't known whether the defect can turn negative.", "At a charge of +1, it has 4 Te at 2.88 Å, where Cd had 4 Te at 2.78 to 2.85 Å, and lies 0.3 Å off the site. At a charge of 0 the defect has the localised electron. 35% of its orbital is on one Dy, with 45% in all on four Er nearby. The Dy's 6 bonds to Te, of 2.88 to 4.12 Å, change by between −0.03 and +0.04 Å. Farther out, three Er at 3.83 to 3.86 Å move most, by 0.10 to 0.13 Å inwards.", "The following capture's numbers are only for information, and aren't settled, since the energy of one of its two charges isn't. At a charge of 0 the defect can capture a hole from the valence-band top, which frees 1.69 eV. The atoms then move, by 3.6 amu^½ Å in mass-weighted distance, and give 0.30 eV to phonons, so the emission peaks at 1.39 eV. Of that relaxation, 0.13 eV is the correction for the cell's size, mostly for the ions' polarisation beyond it. The motion and its forces are only those within the cell. By the forces that set off that motion, the phonons' mean energy is 14 meV, and so the Huang–Rhys factor is 22. That makes the band 0.15 eV wide at half its height in the cold, and 0.30 eV at 300 K. The two states' parabolas cross 1.6 eV up, which is the classical barrier to capture without light. Any error in HSE06's gap passes into these energies.", "At a charge of 0 the electron is loosely trapped. In our tests such ones came out up to 1.1 eV deeper than in HSE06, so that charge's energy and levels aren't settled.", "These numbers aren't settled, and are only for information. With the Fermi level at the valence-band top, the formation energy came out at 1.84 eV at a charge of 0. A localised carrier's energy is from an orbital of the distorted cell without it, and moves with its band edge from r²SCAN to HSE06. Counted from the valence-band top, the runs put the level (+1/0) at 1.69 eV.", "The remaining notes are on the crystal's structure and ground state.", "The ground state's band edges weren't searched for again with spin–orbit coupling, so its gap with that may be too wide."]}, "run_times": {"this_property": ["Our DFT code, r²SCAN single point, 2 runs (12 atoms): 7 s (24 k-points) and 13 s (120 k-points) on 4 vCPUs (AMD EPYC).", "Our DFT code, r²SCAN single point with band energies (12 atoms, 24 k-points, bands at 48 k-points): 9 s on 16 vCPUs (AMD EPYC).", "Our DFT code, r²SCAN single point with band energies, 2 runs (12 atoms): 7 s (24 k-points, bands at 8 k-points) and 11 s (81 k-points, bands at 4 k-points) on 4 vCPUs (AMD EPYC).", "Our DFT code, HSE06 single point with band energies (12 atoms, 24 k-points, bands at 1 k-point): 2.1 min on 16 vCPUs (Intel Xeon).", "Our DFT code, r²SCAN DFPT Γ-point phonons, permittivity and Born charges with their ground state (12 atoms, 48 k-points, 256-point k-mesh for the field's response in a reduced basis): 13 min on 16 vCPUs (Intel Xeon).", "pydefect, finite-size charge corrections, 15 runs: 2 to 4 s each on 4 vCPUs (AMD EPYC), summing to 42 s.", "Its runs, timed or not, include those on the perfect crystal, and any on an element, but not those behind its hull of competing phases."]}}